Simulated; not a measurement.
{"formula": "TaIrSi", "space_group": "P2_1/m", "property": "Bader charges", "method": {"name": "r²SCAN, with Bader's analysis of the density", "program": "our DFT code", "known_error": "In our tests on over 100 crystals, our DFT code's and VASP's mean charges of an element differed by 0.01 e in the median, and by about 0.3 e at most, in perchlorates, where our DFT code's match a calculation with all the electrons."}, "notes": ["Sites are numbered by element in the order of the structure's list, and are given only where an element's atoms differ by 0.05 e or more.", "A Bader charge is not an oxidation state: in a salt it's usually smaller, and in an alloy it also counts how the atoms share the space.", "Our own script averages the atoms' charges, and gives any maximum of the density on a bond between two like atoms of a non-metal or metalloid to those atoms.", "Electrons between the atoms, as in an electride, count as an atom's unless the density has a maximum there.", "The values leave out spin–orbit coupling."], "values": {"mean_charges_e": {"Ta": 1.42, "Ir": -1.74, "Si": 0.32}, "charges_of_unlike_sites_e": {"Ta1": 1.49, "Ta2": 1.37, "Ta3": 1.4, "Ir1": -1.64, "Ir2": -1.76, "Ir3": -1.83}, "mean_basin_volumes_Å3": {"Ta": 13.4, "Ir": 19.6, "Si": 11.3}}, "structure": {"cell": {"a": 6.389, "b": 3.793, "c": 10.939, "beta": 90.59}, "sites": [["Ta", "2e", 0.0183, 0.25, 0.2094], ["Ta", "2e", 0.5293, 0.25, 0.1155], ["Ta", "2e", 0.6496, 0.25, 0.4236], ["Ir", "2e", 0.0176, 0.25, 0.593], ["Ir", "2e", 0.1459, 0.25, 0.9577], ["Ir", "2e", 0.6351, 0.25, 0.7076], ["Si", "2e", 0.2373, 0.25, 0.4158], ["Si", "2e", 0.2731, 0.25, 0.7506], ["Si", "2e", 0.7626, 0.25, 0.9153]], "relaxed_in": "r²SCAN", "starting_structure": "a calculated one from the Alexandria database"}, "ground_state": {"method": "r²SCAN", "program": "our DFT code", "energy_above_hull_meV_per_atom": 47, "magnetic_order": "none"}, "notes_on_the_results": {"notes": ["The remaining notes are on the crystal's structure and ground state.", "The crystal lies 47 meV per atom above another structure of this formula, a measured one (COD 7222613) in space group Pnma."]}, "run_times": {"this_property": ["Our DFT code, r²SCAN single point with Bader charges (18 atoms, 336 k-points): 35 s on 16 vCPUs (Intel Xeon)."]}}